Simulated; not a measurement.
{"formula": "BaZr4Se8", "space_group": "R-3m", "property": "Bader charges", "method": {"name": "r²SCAN+rVV10, with Bader's analysis of the density", "program": "our DFT code", "known_error": "In our tests on over 100 crystals, our DFT code's and VASP's mean charges of an element differed by 0.01 e in the median, and by about 0.3 e at most, in perchlorates, where our DFT code's match a calculation with all the electrons."}, "notes": ["Sites are numbered by element in the order of the structure's list, and are given only where an element's atoms differ by 0.05 e or more.", "A Bader charge is not an oxidation state: in a salt it's usually smaller, and in an alloy it also counts how the atoms share the space.", "Our own script averages the atoms' charges, and gives any maximum of the density on a bond between two like atoms of a non-metal or metalloid to those atoms.", "Electrons between the atoms, as in an electride, count as an atom's unless the density has a maximum there."], "values": {"mean_charges_e": {"Ba": 1.5, "Zr": 1.93, "Se": -1.16}, "charges_of_unlike_sites_e": {"Se1": -1.1, "Se2": -1.17}, "mean_basin_volumes_Å3": {"Ba": 29.6, "Zr": 13.7, "Se": 35.1}}, "structure": {"cell": {"a": 7.554, "c": 23.399}, "sites": [["Ba", "3a", 0, 0, 0], ["Zr", "3b", 0, 0, 0.5], ["Zr", "9d", 0.5, 0, 0.5], ["Se", "6c", 0, 0, 0.2346], ["Se", "18h", 0.1641, 0.8359, 0.5688]], "relaxed_in": "r²SCAN+rVV10", "starting_structure": "a calculated one from the Alexandria database"}, "ground_state": {"method": "r²SCAN+rVV10", "program": "our DFT code", "energy_above_hull_meV_per_atom": 20, "magnetic_order": "none"}, "notes_on_the_results": {"notes": ["The basins leave out 5% of the cell, where the density is under 0.001 electrons per bohr³."]}, "run_times": {"this_property": ["Our DFT code, r²SCAN+rVV10 single point with Bader charges (13 atoms, 245 k-points): 21 s on 16 vCPUs (AMD EPYC)."]}}